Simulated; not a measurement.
{"formula": "CrNbVO6", "space_group": "P4_2nm", "property": "band gap", "method": {"name": "HSE06, without phonons or spin–orbit coupling", "program": "dft", "known_error": "In our tests on 44 magnetic insulators of 3d metals, HSE06 missed the measured gap, mostly an edge of absorption, by 0.7 eV on average, and was usually too wide."}, "notes": ["The least direct gap is taken within one spin.", "HSE06's band edges were sought on its k-mesh, at points where the ground state's bands lie at or near their edges, and where its own levels pointed to a narrower gap. So a place that symmetry doesn't fix is usually taken from those bands, and is only rough.", "HSE06 can hold up moments and open a false gap in a compound that is really a metal, as many with one d electron or a mixed valence are.", "Coordinates of k are in the reciprocal axes of the conventional cell.", "The remaining notes are on the crystal's structure and ground state.", "r²SCAN+U can choose the wrong magnetic order, or give one to a crystal that really has none."], "values": {"band_gap_eV": 2.21, "gap_type": "indirect", "valence_top_at": "A", "conduction_bottom_at": "near k = (0.22, 0.22, 0)", "least_direct_gap_eV": 2.38, "least_direct_gap_at": "near k = (0.23, 0.23, 0)", "sizes_of_the_largest_moments_within_atomic_spheres_μB": {"Cr": 2.43, "V": 0.85}}, "structure": {"cell": {"a": 4.583, "c": 8.994}, "sites": [["Cr", "2a", 0, 0, 0], ["Nb", "2a", 0, 0, 0.3363], ["V", "2a", 0, 0, 0.6684], ["O", "4c", 0.1927, 0.1927, 0.8305], ["O", "4c", 0.1971, 0.1971, 0.4987], ["O", "4c", 0.2053, 0.2053, 0.1662]], "relaxed_in": "r²SCAN+U (U = 1 eV on Cr and 1 eV on V)", "starting_structure": "a calculated one from the Alexandria database"}, "ground_state": {"method": "r²SCAN+U", "program": "dft", "energy_above_hull_meV_per_atom": 9, "band_gap_eV": 0.94, "magnetic_order": "ferromagnetic"}, "notes_on_the_results": {"notes": ["Both edges belong to the majority spin."]}, "run_times": {"this_property": ["HSE06 single point with band energies (18 atoms, 75 k-points, bands at 9 k-points, spin-polarised): 98 s on 16 vCPUs (AMD EPYC)."]}}